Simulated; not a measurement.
{"formula": "K3Ta3O6(BO3)2", "space_group": "P-62m", "property": "lattice thermal conductivity", "of": {"temperature_K": 300}, "method": {"name": "the phonons' Boltzmann equation with three-phonon, four-phonon and isotope scattering, and wave-like tunnelling between branches, on forces from r²SCAN", "program": "The DFT code, phono3py 4.13 and FourPhonon 1.3, with our own scripts for the force constants", "known_error": "In our test of r²SCAN near 300 K on 7 crystals with such strongly damped phonons, it was typically a factor of 1.4 from the measured value, and mostly too low."}, "notes": ["The conductivity is a mean over directions, for the perfect lattice as it is at 0 K, whether or not that survives to this temperature.", "The force constants were fitted to the forces in 70 randomly displaced supercells, with Born charges found by perturbation theory with r²SCAN.", "The strongest bonds set the cubic forces' share, which says little of a loosely held atom.", "The carriers' medians are weighted by the heat that each mode carries, and that of the free path needn't be the product of the other two. These medians follow whichever modes still carry the heat, so more scattering can raise them.", "The carriers' speed along a direction is only its part that way, and the figures that name no direction are of the mean.", "Branches are counted from the lowest at each wavevector.", "The phonons' mesh has 325 wavevectors, and a listed mode's share of the heat is that of all its equivalent wavevectors together. The modes nearest Γ also stand for the longer waves that the mesh misses, so their shares, and those of the lowest frequencies, depend on the mesh. The four-phonon rates are sampled at random, so the lifetime and share of a mode that is scattered mostly that way can be far off.", "Tunnelling between branches is in the conductivity, and is left out of the shares of the heat and of the medians.", "An element's sites are numbered in the order in which the structure lists them.", "Wavevectors q are in the reciprocal axes of the conventional cell.", "The values leave out spin–orbit coupling.", "The remaining notes are on the crystal's structure and ground state.", "In a wide-gap oxide of Ti, V, Nb, Ta, Mo or W, the gap in r²SCAN is typically 0 to 15% below the measured edge of absorption, by our tests."], "caution": "Some of these results are doubtful; see the notes after them.", "structure": {"cell": {"a": 8.804, "c": 3.904}, "sites": [["K", "3f", 0.4045, 0, 0], ["Ta", "3g", 0.7537, 0, 0.5], ["B", "2d", "1/3", "2/3", 0.5], ["O", "3f", 0.7367, 0, 0], ["O", "3g", 0.1802, 0, 0.5], ["O", "6k", 0.1879, 0.6846, 0.5]], "relaxed_in": "r²SCAN", "starting_structure": "a measured one from the Crystallography Open Database"}, "values": {"conductivity_W_per_m_K": 2.2, "conductivity_by_axis_W_per_m_K": {"a": 1.3, "b": 1.3, "c": 4.2}, "isotopically_pure_conductivity_W_per_m_K": 2.2, "conductivity_in_100_nm_grains_W_per_m_K": 2.1, "conductivity_by_axis_within_one_100_nm_grain_W_per_m_K": {"a": 1.2, "b": 1.2, "c": 3.9}, "frequency_below_which_heat_is_carried_in_100_nm_grains_cm-1": {"50%": 93, "90%": 546}, "percent_of_heat_by_the_lowest_three_branches_in_100_nm_grains": 36, "lattice_thermal_diffusivity_mm2_per_s": 0.97, "isochoric_heat_capacity_MJ_per_m3_K": 2.31, "heat_carriers": {"median_free_path_nm": 3.4, "median_speed_km_per_s": 3.4, "median_lifetime_ps": 1.1, "percent_of_heat_capacity_that_carries_half_the_heat": 2.4}, "heat_carriers_along_the_best_direction": {"median_speed_km_per_s": 3.3, "median_lifetime_ps": 0.97, "percent_of_heat_capacity_that_carries_half_the_heat": 2.1}, "heat_carriers_along_the_worst_direction": {"median_speed_km_per_s": 2.2, "median_lifetime_ps": 2.5, "percent_of_heat_capacity_that_carries_half_the_heat": 0.32}, "frequency_below_which_heat_is_carried_cm-1": {"50%": 80, "90%": 414}, "percent_of_heat_by_frequency_cm-1": {"0 to 100": 56, "100 to 200": 17, "200 to 300": 7, "300 to 400": 9, "400 to 500": 1, "500 to 600": 3, "600 to 700": 3, "over 700": 3}, "percent_of_heat_by_branch": {"1": 12, "2": 22, "3": 6, "4": 8, "5": 9, "6": 1, "7 to 60": 43}, "modes_that_carry_the_most_heat": [{"branch": 2, "at": "q = (1/5, 0, 1/13)", "equivalent_wavevectors": 12, "frequency_cm-1": 49, "speed_km_per_s": 4.9, "lifetime_ps": 4.8, "percent_of_heat": 6.7}, {"branch": 2, "at": "q = (1/5, 0, 0)", "equivalent_wavevectors": 6, "frequency_cm-1": 36, "speed_km_per_s": 3.7, "lifetime_ps": 11, "percent_of_heat": 5.6}, {"branch": 2, "at": "q = (1/5, 1/5, 1/13)", "equivalent_wavevectors": 12, "frequency_cm-1": 56, "speed_km_per_s": 5.7, "lifetime_ps": 2.7, "percent_of_heat": 4.1}, {"branch": 5, "at": "q = (1/5, 0, 0)", "equivalent_wavevectors": 6, "frequency_cm-1": 63, "speed_km_per_s": 6.0, "lifetime_ps": 3.0, "percent_of_heat": 3.8}, {"branch": 3, "at": "q = (0, 0, 1/13)", "equivalent_wavevectors": 2, "frequency_cm-1": 50, "speed_km_per_s": 7.3, "lifetime_ps": 4.8, "percent_of_heat": 2.3}, {"branch": 1, "at": "q = (2/5, 0, 1/13)", "equivalent_wavevectors": 12, "frequency_cm-1": 58, "speed_km_per_s": 4.6, "lifetime_ps": 2.2, "percent_of_heat": 2.1}, {"branch": 1, "at": "q = (1/5, 0, 1/13)", "equivalent_wavevectors": 12, "frequency_cm-1": 38, "speed_km_per_s": 3.4, "lifetime_ps": 2.9, "percent_of_heat": 2.0}, {"branch": 1, "at": "q = (2/5, 1/5, 1/13)", "equivalent_wavevectors": 12, "frequency_cm-1": 61, "speed_km_per_s": 5.6, "lifetime_ps": 1.5, "percent_of_heat": 1.9}], "heat_capacity_weighted_anharmonic_linewidth_percent_of_frequency": 5.8, "that_linewidth_without_four_phonon_scattering_percent": 3.7, "cubic_forces_at_classical_thermal_displacements_percent_of_harmonic": 14, "four_phonon_percent_of_heat_carrying_phonons_scattering": 22, "tunnelling_percent_of_conductivity": 29}, "ground_state": {"method": "r²SCAN", "program": "dft", "energy_above_hull_meV_per_atom": 0, "magnetic_order": "none"}, "notes_on_the_results": {"notes": ["The conductivity would be 28% higher without four-phonon scattering, and 2% lower in the relaxation-time approximation.", "Our own correction for the longest sound waves, which phono3py's mesh samples poorly, gives 7% of the conductivity.", "The grains' walls are taken to scatter every phonon. The conductivity in grains includes 0.65 W/(m K) of tunnelling, which was calculated again with the walls' scattering added to the modes' widths. The values by axis within one grain include tunnelling.", "Tunnelling isn't calculated again for the mean values without four-phonon scattering and with one isotope of each element, but is held at 0.64 W/(m K).", "By the fitted force constants, the lowest optical mode at Γ is 58 cm⁻¹, moving the atoms mostly along c, with 94% of its kinetic energy on Ta; and the lowest mode of the waves that double the cell, at L, is 33 cm⁻¹, with 91% of its kinetic energy on O (40% on O3 and 37% on O1). Under 40 cm⁻¹ the fit can be off by tens of cm⁻¹, and can hide a weak instability. A mode can be low because its atoms are heavy, so these shares needn't show which atom is held most loosely.", "At 300 K its phonons are strongly damped. Heat then also shifts their frequencies, which is left out, and can change the value by a third or more.", "The widths and the four-phonon share may be too high, and the conductivity too low, since the crystal has stiff bonds, with phonons up to 1415 cm⁻¹, and where such bonds swing, as in a molecular ion, this method can overstate four-phonon scattering.", "A separate calculation of its harmonic spectrum, by frozen waves, found no imaginary mode at its own wavevectors."]}, "run_times": {"this_property": ["Drawing of randomly displaced supercells: 2 s on 4 vCPUs (Intel Xeon).", "r²SCAN single point, 51 runs: from 11 s (60 atoms, 4 k-points) to 78 s (100 atoms, 2×2×2 k-mesh) on 4 vCPUs, summing to 25 min.", "r²SCAN single point, 23 runs: from 7 s (80 atoms, 4 k-points) to 29 s (100 atoms, 4 k-points) on 16 vCPUs, summing to 4.6 min.", "r²SCAN DFPT permittivity and Born charges with their ground state (20 atoms, 54 k-points, further k-points of its own for the field's response): 34 s on 4 vCPUs (AMD EPYC 9R45).", "phono3py and FourPhonon, phonon Boltzmann transport with three-phonon scattering and randomly sampled four-phonon processes, after a fit of force constants to given forces (20 atoms, 325 three-phonon q-points): 2.7 min on 16 vCPUs (Intel Xeon).", "Together these used 3.7 vCPU-hours."]}}